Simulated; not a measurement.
{"material": "amorphous Ti₅₁Nb₃₅Ta₁₄ oxide", "nominal_atomic_percent": {"Nb": 10.79, "O": 69.18, "Ta": 4.31, "Ti": 15.72}, "how_its_cells_were_made": "The learned potential PET-MAD-S 1.6 cooled 6 melts of about 102 atoms (starting temperature 3300 to 3700 K) at 72 to 81 K/ps, with its pressure corrected to DFT's, to 45% of their starting temperature, and then to 300 K in a few ps. VASP, in r²SCAN+rVV10 without spin, then relaxed each glass's atoms and volume at 0 K. Springs kept the hot anions from pairing. So fast a quench leaves more disorder than a real glass has, and the composition may really crystallise or unmix.", "cell": "Number 1 of 6. One cell's values scatter about the glass's.", "atoms_in_the_cell": {"Nb": 11, "O": 72, "Ta": 5, "Ti": 16}, "structure": {"method": "A learned potential's quench, last relaxed in r²SCAN+rVV10 by our DFT code.", "cubic_cell_side_angstrom": 10.985, "positions_angstrom": {"Nb": [[5.16, 0.01, 4.49], [0.47, 9.67, 1.2], [9.54, 8.52, 6.49], [6.35, 4.37, 3.71], [9.37, 3.64, 4.6], [7.86, 8.95, 0.45], [8.64, 6.15, 9.27], [10.07, 2.61, 8.78], [0.72, 10.32, 8.99], [3.68, 6.74, 8.89], [4.02, 10.4, 9.5]], "O": [[0.65, 0.17, 10.82], [5.5, 8.21, 6.48], [3.45, 1.45, 4.1], [5.22, 0.02, 0.03], [9.69, 10.04, 5.38], [10.47, 9.43, 7.97], [2.21, 8.46, 4.37], [2.61, 2.07, 6.86], [10.09, 6.91, 2.64], [3.88, 6.75, 4.87], [7.38, 3.72, 5.42], [7.41, 9.48, 9.8], [3.26, 9.5, 0.09], [7.38, 4.74, 9.44], [5.13, 5.61, 10.43], [0.35, 1.09, 8.38], [0.31, 9.44, 3.21], [9.95, 6.84, 7.75], [5.4, 3.12, 2.28], [10.96, 2.33, 5.18], [5.38, 10.48, 8.26], [3.09, 1.1, 9.74], [7.84, 3.06, 3.0], [6.15, 6.01, 4.63], [9.57, 9.6, 1.0], [7.42, 7.27, 8.53], [6.45, 9.42, 1.5], [2.97, 6.61, 10.78], [1.2, 0.27, 4.91], [1.87, 5.36, 6.3], [7.89, 7.05, 0.41], [10.84, 7.63, 5.37], [3.32, 4.77, 2.04], [8.2, 7.37, 5.8], [0.7, 8.77, 10.32], [0.82, 5.23, 0.88], [10.45, 3.89, 3.07], [3.74, 1.67, 1.32], [3.59, 3.8, 9.02], [8.34, 5.21, 3.7], [1.68, 10.97, 2.0], [6.21, 5.51, 2.07], [4.88, 5.68, 7.93], [1.22, 7.88, 1.52], [4.44, 7.66, 1.8], [8.63, 1.64, 4.9], [10.14, 4.74, 5.88], [3.94, 10.17, 2.87], [7.58, 1.27, 0.98], [2.93, 7.64, 7.35], [1.43, 6.25, 8.91], [3.64, 10.16, 5.4], [6.04, 3.01, 7.63], [2.43, 9.99, 8.37], [2.12, 3.57, 4.16], [1.53, 5.93, 3.62], [9.51, 2.36, 10.37], [4.66, 8.27, 9.25], [5.66, 2.83, 10.45], [0.82, 3.64, 8.0], [9.75, 4.61, 8.57], [9.74, 0.66, 2.86], [7.86, 9.54, 7.11], [7.61, 7.81, 3.18], [1.34, 2.73, 10.35], [10.11, 6.6, 10.41], [4.53, 4.08, 4.37], [6.06, 0.98, 5.79], [1.7, 2.71, 1.96], [8.67, 2.06, 7.61], [6.12, 9.48, 4.42], [6.14, 0.81, 2.96]], "Ta": [[4.52, 5.93, 1.18], [0.98, 6.79, 10.82], [5.6, 4.16, 9.01], [5.72, 1.68, 0.89], [0.29, 5.4, 7.41]], "Ti": [[7.99, 1.31, 2.75], [7.24, 2.21, 6.47], [3.56, 2.87, 2.85], [8.36, 6.48, 2.38], [2.34, 2.62, 8.7], [2.19, 10.17, 3.76], [2.9, 5.27, 4.81], [10.25, 0.59, 4.59], [1.08, 4.42, 2.47], [4.58, 9.45, 1.37], [1.9, 2.01, 5.27], [6.71, 7.68, 4.91], [0.51, 7.59, 3.66], [1.97, 1.52, 0.52], [3.66, 8.27, 5.85], [6.52, 8.94, 8.01]]}}, "density": {"method": "The volume that VASP's r²SCAN+rVV10 gave after the learned potential's quench.", "known_error": "It was 4% from the measured density (root mean square) in 45 oxide glasses and dense films.", "g_per_cm3": 4.82}, "thermal_conductivity": {"method": "Calculated by the harmonic theory of Allen and Feldman, in r²SCAN+rVV10 without spin, by our plane-wave PAW DFT code. That relaxed the cell's atoms again at its volume, to 0.003 eV/Å, and found its force constants by perturbation theory, at 500 eV and Γ. They were interpolated to 4×4×4 wavevectors, with the long-ranged forces of the Born charges. A mode's diffusivity sums its couplings to the others by the heat flux, and we gave that sum's delta function a Gaussian's standard deviation of 1.1 meV, which is four spacings of the lower half of the modes. The modes have Bose–Einstein statistics, and the structure is frozen at every temperature. Anharmonicity, the long free paths of sound waves, any electrons' heat and a film's interfaces are left out.", "known_error": "It usually reads low, and it failed its check on films. For about 55 bulk oxide glasses at room temperature, it gave a median 0.8 of the measured value, and 0.65 to 1.1 for eight in ten. About a quarter of those were measured as diffusivities, which we multiplied by our own heat capacities. For 19 oxide and nitride films the median was 0.8 too, but that range was 0.5 to 1.6, and it predicted the changes between one laboratory's films no better than assuming none. In–Zn and In–Ga–Zn oxides read 0.45 to 0.75, and no oxide of Hf or Zr could be checked. Other temperatures are nearly unchecked, and the cold values can be much lower still, as Si₃N₄'s was at 100 K.", "at_300_k_w_per_m_k": 0.924, "along_x_y_and_z_at_300_k_w_per_m_k": [0.978, 0.969, 0.824], "by_temperature_w_per_m_k": {"100 K": 0.446, "150 K": 0.63, "200 K": 0.761, "250 K": 0.855, "300 K": 0.924, "400 K": 1.01, "500 K": 1.06, "600 K": 1.09}}, "dielectric_response": {"method": "Perturbation theory in r²SCAN+rVV10 by our DFT code, on a shifted 2×2×2 mesh, with the ions' part from the harmonic modes at Γ. One soft mode can dominate that part in a cell.", "known_error": "These weren't themselves checked against measurements. In 356 oxide cells both constants were a median 2% above those of a method in VASP, whose static constant erred by about 25% against measured oxides. That one was 1.6 to 1.8 times too high for five of nine films with much La or Zr, and only 0.4 to 0.6 of the four highest measured constants, those of Nb₂O₅, SrTa₂O₆, LaLuO₃ and a bismuth borate.", "electronic_dielectric_constant": 5.04, "static_dielectric_constant": 26.5, "mean_born_charges_e": {"Nb": 6.28, "O": -2.6, "Ta": 6.89, "Ti": 5.23}}, "run_times": ["r²SCAN+rVV10 relaxation, perturbation theory with a field and Allen–Feldman sums in our DFT code (104 atoms): 673 s on 16 vCPUs (AMD EPYC)."]}